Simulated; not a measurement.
{"formula": "BaNiC2", "space_group": "Amm2", "property": "relaxed structure and formation energy", "method": {"name": "r²SCAN", "program": "dft", "known_error": "On alloys and other crystals with few anions or none in our tests, it missed measured formation enthalpies by 0.05 eV per atom and volumes by 1.5% on average. Its competing phases and elements may have used one too. Put on one zero, their energies agreed within 0.13 meV per atom in nine of ten, but about one magnetic run in fifty ended in another state."}, "notes": ["A learned potential took the relaxation's first steps, and DFT finished it. No distortion of lower symmetry was looked for, except any that an order of spins or orbitals brings, so the crystal may be unstable against one.", "The hull is built from a list of measured and predicted phases of these elements, in the same method. Most of those were relaxed by a learned potential and then loosely by DFT, which in a few left the potential's cell as it was.", "In our tests the cohesive energies of 22 transition metals missed by 0.4 eV per atom on average, and a compound carries its elements' errors in proportion.", "The formation energy is relative to bcc Ba, ferromagnetic fcc Ni and graphite.", "In an intermetallic compound, boride, carbide or silicide of a transition metal, the gap in r²SCAN can be too wide as well as too narrow."], "caution": "Some of these results are doubtful; see the notes after them.", "structure": {"cell": {"a": 4.395, "b": 4.628, "c": 6.192}, "sites": [["Ba", "2a", 0, 0, 0], ["Ni", "2b", 0.5, 0, 0.3761], ["C", "4e", 0.5, 0.1431, 0.6822]], "relaxed_in": "r²SCAN", "before_relaxation": {"source": "a calculated one from the Alexandria database", "space_group": "Amm2", "cell": {"a": 4.42, "b": 4.666, "c": 6.248}, "sites": [["Ba", "2a", 0, 0, 0], ["Ni", "2b", 0.5, 0, 0.3749], ["C", "4e", 0.5, 0.1427, 0.6835]]}}, "values": {"formation_energy_eV_per_atom": -0.105, "energy_above_hull_meV_per_atom": 51, "cohesive_energy_eV_per_atom": 5.58, "band_gap_eV": 0.42, "gap_is_direct": false, "least_direct_gap_eV": 0.5, "density_g_per_cm3": 5.8, "volume_Å3_per_atom": 15.74, "magnetic_order": "none", "dimensions_of_bonding": 3, "is_polar": true, "nearest_neighbours_Å": {"C–C": 1.32, "Ni–C": 2.01, "Ba–C": 2.97}, "neighbours": {"Ba": "8 C (4 at 2.97 and 4 at 3.02 Å)", "Ni": "4 C (2 at 2.01 and 2 at 2.04 Å) [NiC₄, flat, with angles of 39, 107, 108 and 145°]", "C": "1 C at 1.32 Å, 2 Ni at 2.01 and 2.04 Å and 4 Ba (2 at 2.97 and 2 at 3.02 Å)"}, "shortest_distances_of_other_pairs_Å": {"Ba–Ni": 3.2, "Ba–Ba": 3.87, "Ni–Ni": 3.87}, "lowest_mixture_of_other_formulas": [{"formula": "Ba7Ni2C12", "space_group": "P-3", "share_of_atoms": 0.7, "formation_energy_eV_per_atom": -0.198, "structure_is_from": "our own calculations"}, {"formula": "Ni", "share_of_atoms": 0.183}, {"formula": "BaC6", "space_group": "P6_3/mmc", "share_of_atoms": 0.117, "formation_energy_eV_per_atom": -0.142, "structure_is_from": "the Materials Project"}], "energy_above_that_mixture_meV_per_atom": 51}, "notes_on_the_results": {"notes": ["With a gap as narrow as this crystal's, r²SCAN can put the wrong valley lowest, as it does in Ge.", "Through its 8 C, Ba shares faces with 2 Ba, edges with 4 Ba and 8 Ni, and corners with 8 Ba. Through its 4 C, Ni shares edges with 8 Ba, and corners with 4 Ni (Ni–C–Ni 145°).", "Another structure of this formula, one from our own calculations in space group P4/nmm, lies 22 meV per atom below the crystal. That structure has a formation energy of −0.127 eV per atom and 21.0 Å³ per atom, and is listed with 8 atoms in its primitive cell. On its own mesh of k-points, that structure's gap is 0.3 eV in r²SCAN (a full calculation, which looks between those k-points, may find it up to 1 eV narrower, or closed).", "No moments survive from a start with parallel spins.", "The band gap is indirect, from a point near k = (0.5, 0.12, 0) to a point near k = (0.5, 0.37, 0.4). The least direct gap lies at a point near k = (0.5, 0.23, 0). Here k is in the reciprocal axes of the conventional cell."]}, "run_times": {"relaxation_and_ground_state": ["The learned potential PET-OMat, first guess at the structure, which DFT may not use (4 atoms): 10 s on 4 vCPUs (AMD EPYC).", "r²SCAN single point, 2 runs (4 atoms): 11 s (144 k-points, spin-polarised) and 13 s (576 k-points) on 4 vCPUs (AMD EPYC).", "r²SCAN relaxation (4 atoms, 320 k-points, 6 steps): 10 s on 4 vCPUs (AMD EPYC).", "r²SCAN single point with band energies, 3 runs (4 atoms, 384 k-points): from 10 s (bands at 43 k-points) to 26 s (bands at 298 k-points) on 4 vCPUs (AMD EPYC), summing to 48 s.", "Together these used 6.1 vCPU-minutes."]}}